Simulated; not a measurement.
{"formula": "PtS2", "space_group": "R-3m", "property": "dielectric response", "method": {"name": "r²SCAN perturbation theory for the field, and r²SCAN+rVV10 finite displacements for the vibrations, at 0 K", "program": "dft"}, "notes": ["In our tests on crystals that have gaps under 1.5 eV and no Pb or Bi, the electronic permittivity was up to 40% off.", "The indices and the reflectance, at normal incidence, hold well below the gap and above the vibrations, and the polarisability is by Clausius and Mossotti's relation. A single permittivity is a mean over directions, and the single index and the reflectance follow from the mean electronic permittivity. The principal indices are listed lowest first, and the birefringence is their spread.", "Tensors have x along a and y in the plane of a and b, and a Born tensor is that of the atom at its site's listed position, with a row for each direction of the field.", "The listed frequencies are harmonic, at Γ and transverse, with each degenerate set given once. Stability away from Γ wasn't calculated.", "The values leave out spin–orbit coupling.", "The remaining notes are on the crystal's structure and ground state.", "The gap in r²SCAN+rVV10 is typically 20 to 30% too narrow, by our tests."], "values": {"static_permittivity": 10.2, "electronic_permittivity": 9.45, "ionic_permittivity": 0.78, "refractive_index": 3.07, "principal_refractive_indices": [2.02, 3.484, 3.484], "birefringence": 1.464, "reflectance_below_the_gap": 0.259, "electronic_polarisability_Å3_per_formula_unit": 11.7, "static_permittivity_tensor": [[13.3, 0, 0], [0, 13.3, 0], [0, 0, 4.08]], "electronic_permittivity_tensor": [[12.1, 0, 0], [0, 12.1, 0], [0, 0, 4.08]], "born_charges_e": [{"site": "Pt", "mean": 1.85, "tensor": [[2.78, 0, 0], [0, 2.78, 0], [0, 0, -0.02]]}, {"site": "S", "mean": -0.92, "tensor": [[-1.39, 0, 0], [0, -1.39, 0], [0, 0, 0.01]]}], "infrared_active_frequencies_cm-1": [318, 326], "permittivity_that_each_adds": [0.78, 0.0], "other_optical_frequencies_cm-1": [300, 344], "highest_polar_longitudinal_frequency_cm-1": 333}, "measured": ["Measured on PtS2 (P-3m1): highest zone-centre phonon 343 cm⁻¹ (film, Raman)."], "structure": {"cell": {"a": 3.523, "c": 18.561}, "sites": [["Pt", "3a", 0, 0, 0], ["S", "6c", 0, 0, 0.4005]], "relaxed_in": "r²SCAN+rVV10", "starting_structure": "a calculated one from the Alexandria database"}, "ground_state": {"method": "r²SCAN+rVV10", "program": "dft", "energy_above_hull_meV_per_atom": 38, "magnetic_order": "none"}, "notes_on_the_results": {"notes": ["Of the 0.78 that the ions add to the mean permittivity, 0.78 comes from the vibration at 318 cm⁻¹ (kinetic energy 75% S and 25% Pt). The polar vibrations' mean frequency, weighted by what each adds and taken over inverse squares, is 318 cm⁻¹.", "The lowest optical vibration's kinetic energy is 100% S, and the highest one's 100% S.", "The structure's symmetry forbids piezoelectricity.", "The remaining notes are on the crystal's structure and ground state.", "The crystal lies 38 meV per atom above another structure of this formula, a measured one (COD 1541044) in space group P-3m1."], "on_the_method": {"known_error": "In our tests against measurements, in r²SCAN, electronic permittivities over 5, in transition metals' compounds, were typically 16% too high (12 crystals), and static ones under 20 in those compounds were 13% off (10, mostly measured at room temperature)."}}, "run_times": {"this_property": ["r²SCAN+rVV10 finite-difference Γ-point phonons with their ground state (3 atoms, 256 k-points): 20 s on 4 vCPUs (AMD EPYC).", "r²SCAN DFPT permittivity and Born charges with their ground state (3 atoms, 256 k-points, further k-points of its own for the field's response): 28 s on 4 vCPUs (AMD EPYC).", "Together these used 3.2 vCPU-minutes."]}}